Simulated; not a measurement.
{"formula": "Cs2Te2O5", "space_group": "Pbca", "property": "relaxed structure and formation energy", "method": {"name": "r²SCAN", "program": "our DFT code", "known_error": "On oxides and halides in our tests, it missed measured formation enthalpies by 0.07 eV per atom and volumes by 1% on average. Its competing phases and elements may have used any of our builds. Put on one zero, their energies agreed within 0.13 meV per atom in nine of ten, but about one magnetic run in fifty ended in another state."}, "notes": ["A learned potential took the relaxation's first steps, and DFT finished it. No distortion of lower symmetry was looked for, except any that an order of spins or orbitals brings, so the crystal may be unstable against one.", "The values with spin–orbit coupling rest on a further run, with no atom moved. All the others leave it out. In our tests on six compounds, our DFT code and VASP differed by 0.01 eV per atom on average in the coupling's effect on the formation energy.", "The hull is built from a list of measured and predicted phases of these elements, in the same method. Most of those were relaxed by a learned potential and then loosely by DFT, which in a few left the potential's cell as it was.", "A label such as Cs1 counts that element's sites, in the structure's order.", "The formation energy is relative to bcc Cs, trigonal Te and O₂ molecules.", "Our list of phases has no other structure of this formula, so none was compared.", "The gap in r²SCAN is typically 20 to 30% too narrow, by our tests.", "With spin–orbit coupling a gap in r²SCAN is usually too narrow, so it needn't be nearer the real one than the gap without."], "caution": "Some of these results are doubtful; see the notes after them.", "structure": {"cell": {"a": 10.828, "b": 12.108, "c": 12.102}, "sites": [["Cs", "8c", 0.2153, 0.0044, 0.0047], ["Cs", "8c", 0.2485, 0.2473, 0.7528], ["Te", "8c", 0.0003, 0.2386, 0.4904], ["Te", "8c", 0.0041, 0.012, 0.2614], ["O", "8c", 0.0122, 0.6499, 0.6133], ["O", "8c", 0.0138, 0.6153, 0.3501], ["O", "8c", 0.0292, 0.611, 0.1109], ["O", "8c", 0.1685, 0.2289, 0.5063], ["O", "8c", 0.1727, 0.0016, 0.2713]], "relaxed_in": "r²SCAN", "before_relaxation": {"source": "a calculated one from the Materials Project", "space_group": "Pbca", "cell": {"a": 10.837, "b": 12.048, "c": 12.029}, "sites": [["Cs", "8c", 0.2186, 0.0043, 0.005], ["Cs", "8c", 0.2484, 0.2475, 0.7532], ["Te", "8c", 0.0001, 0.2406, 0.4906], ["Te", "8c", 0.0036, 0.0117, 0.2596], ["O", "8c", 0.0113, 0.6475, 0.6144], ["O", "8c", 0.0138, 0.6156, 0.3529], ["O", "8c", 0.0278, 0.613, 0.1128], ["O", "8c", 0.1681, 0.2306, 0.5063], ["O", "8c", 0.1722, 0.0016, 0.2697]]}}, "values": {"formation_energy_eV_per_atom": -1.461, "energy_above_hull_meV_per_atom": 0, "cohesive_energy_eV_per_atom": 3.69, "band_gap_eV": 3.14, "gap_is_direct": true, "least_direct_gap_eV": 3.14, "density_g_per_cm3": 5.03, "volume_Å3_per_atom": 22.04, "magnetic_order": "none", "formation_energy_with_spin_orbit_eV_per_atom": -1.45, "band_gap_with_spin_orbit_eV": 2.95, "least_direct_gap_with_spin_orbit_eV": 2.95, "dimensions_of_bonding": 3, "is_polar": false, "nearest_neighbours_Å": {"Te–O": 1.83, "Cs–O": 3.07}, "neighbours": {"Cs1": "9 O at 3.07 to 3.35 Å [1 more O at 3.93 Å]", "Cs2": "9 O at 3.12 to 3.52 Å [1 more O at 3.83 Å]", "Te1 and Te2": "3 O at 1.83 to 2.00 Å [TeO₃ trigonal pyramid]", "O1, O2, O4 and O5": "1 Te at 1.83 to 1.85 Å and 4 Cs at 3.07 to 3.52 Å", "O3": "2 Te at 1.99 and 2.00 Å (156° apart) and 2 Cs at 3.31 and 3.42 Å"}, "shortest_distances_of_other_pairs_Å": {"Cs–Te": 3.86}, "lowest_mixture_of_other_formulas": [{"formula": "Cs2Te4O9", "space_group": "I-42d", "share_of_atoms": 0.556, "formation_energy_eV_per_atom": -1.327, "structure_is_from": "the Materials Project"}, {"formula": "Cs2TeO3", "space_group": "P321", "share_of_atoms": 0.444, "formation_energy_eV_per_atom": -1.614, "structure_is_from": "the Materials Project"}], "energy_above_that_mixture_meV_per_atom": -6}, "notes_on_the_results": {"notes": ["Through its 3 O, each Te shares a corner with 1 Te (Te–O–Te 156°). That count leaves out Cs.", "The relaxed crystal is itself among the listed phases, one from the Materials Project, and the Materials Project or the COD lists a sample in its space group.", "No moments survive from a start with parallel spins.", "The band gap is direct, at Γ.", "Its band edges weren't searched for again with spin–orbit coupling, so its gap with that may be too wide."]}, "run_times": {"relaxation_and_ground_state": ["The learned potential PET-MAD, first guess at the structure, which DFT may not use (72 atoms): 28 s on 4 vCPUs (AMD EPYC).", "Our DFT code, r²SCAN single point, 2 runs (72 atoms): 21 s (8 k-points, spin-polarised) and 39 s (36 k-points) on 16 vCPUs.", "Our DFT code, r²SCAN single point (72 atoms, 4 k-points): 53 s on 4 vCPUs (Intel Xeon).", "Our DFT code, r²SCAN relaxation (72 atoms, 8 k-points, 7 steps): 43 s on 16 vCPUs (Intel Xeon).", "Our DFT code, r²SCAN single point with band energies, 2 runs (72 atoms, 8 k-points): 14 s (bands at 5 k-points) and 2.0 min (bands at 39 k-points) on 16 vCPUs.", "Our DFT code, r²SCAN+SOC single point with band energies (72 atoms, 4 k-points, bands at 10 k-points): 2.0 min on 16 vCPUs (Intel Xeon).", "Together these used 1.7 vCPU-hours."]}}